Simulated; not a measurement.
{"material": "Al₀.₂₅Ga₀.₇₅N/Al₀.₅₆₂₅Ga₀.₄₃₇₅N on GaN(0001)", "family": "junctions of wurtzite nitrides and oxides", "design": {"substrate": "GaN", "face": "0001", "first": "Al0.25Ga0.75N", "second": "Al0.5625Ga0.4375N"}, "junction": "Al₀.₂₅Ga₀.₇₅N/Al₀.₅₆₂₅Ga₀.₄₃₇₅N on GaN(0001)", "substrate": "GaN", "face": "0001", "method": "VASP. Each layer is strained to the substrate's lattice and relaxed in r²SCAN+rVV10. Its band edges are HSE06's, plus the shift that spin–orbit coupling gives the valence edge in r²SCAN. A superlattice of the two, relaxed in r²SCAN, lines them up. An alloy's conduction edge is the centre of its lowest unfolded valley.", "check_against_measurements": {"summary": "Against ten measured wurtzite junctions, all with GaN or ZnO as one side, changes in the barrier for holes were worse than predicting none. That comes from ScAlN on GaN, which missed a second-hand value (Jin et al., 2020, as quoted by Lonergan et al., 2026) by 0.79 eV. Our DFT code gives the same barrier within 0.01, and the cause is unchecked. Scandium was left out of these rules after that was seen. The other nine missed by 0.07 on average, where their measured barriers average only 0.11 and none is over 0.25, so they miss the bar too. Of four barriers for electrons, two came out at about half the measured value, and one at over twice it. Larger barriers are unchecked, and the gaps weren't scored.", "properties": {"barrier for electrons": {"bar": "missed, with only four measured junctions against the six needed, which were 0.18 eV off on barriers that average 0.33", "least_change_taken_as_resolved": "0.35 eV"}, "barrier for holes": {"bar": "missed, with an error in a change of 0.25 eV, or 0.09 without one junction with scandium, where predicting no change has 0.17 and the bar is half of that", "least_change_taken_as_resolved": "0.35 eV"}}, "failed": {"barrier for holes, counting one junction with scandium, which was then left out of the family": "an error in a change of 0.25 eV, against a bar of 0.09 and 0.17 for predicting no change"}}, "limits": "The atoms are at rest and the interfaces abrupt. Each layer is taken as coherent and uniform, whether or not it could be grown so. This method's gaps are mostly too small, by up to about 0.3 eV in cubic III–V compounds, 0.5 in cubic II–VI ones and 0.9 in ZnO, so it can close a narrow gap that is really open. On this polar face the layers' polarisation gives them fields. The barriers are the steps at the interfaces, without those. An alloy's small cell can split its top valence bands without any strain, which lifts its valence edge. The small cell also mixes the valleys, so the conduction edge can lie 0.3 eV above the cell's lowest level, and is then uncertain by about 0.1. The line-up is the mean over two cuts of the alloy's cell, of which the first is shown.", "definition": "A barrier is the step in energy that a carrier meets in passing from the first layer into the second, as the mean of the superlattice's two interfaces. For electrons it is the second layer's conduction edge less the first's, and for holes the first layer's valence edge less the second's.", "barriers_eV": {"HSE06": {"electrons": 0.387, "holes": 0.146}, "HSE06 with spin–orbit coupling": {"electrons": 0.387, "holes": 0.148}}, "alignment_as_calculated": "of type I, with both carriers in the first layer, though its smaller barrier is near enough to zero for the method's error to change the type", "fields_along_0001_in_the_superlattices_layers_MV_per_cm": [-2.0, 1.5], "first_layer": {"material": "Al0.25Ga0.75N", "cell": "one special quasirandom structure of 32 atoms", "unstrained_a_by_Vegards_law_A": 3.162, "mean_strain_in_plane_percent": 0.63, "strain_along_growth_axis_percent": -0.18, "mean_tensile_stress_in_plane_GPa": 3.1, "mean_bond_lengths_A": {"Al–N": 1.901, "Ga–N": 1.952}, "band_gap_eV": {"HSE06": 3.684, "HSE06 with spin–orbit coupling": 3.683}, "HSE06_valleys_above_conduction_edge_eV": {"Γ": [0.0], "U": [1.89, 1.89, 1.88], "K": [2.65], "M": [2.69, 2.66, 2.66]}, "r2SCAN_splitting_of_top_two_valence_bands_by_strain_and_the_cells_low_symmetry_eV": 0.035, "structure_before_relaxing": {"cell_A": [[6.364, 0.0, 0.0], [-3.182, 5.511, 0.0], [0.0, 0.0, 10.217]], "symbols": ["Al", "N", "Ga", "N", "Ga", "N", "Ga", "N", "Ga", "N", "Al", "N", "Ga", "N", "Ga", "N", "Ga", "N", "Ga", "N", "Al", "N", "Ga", "N", "Ga", "N", "Ga", "N", "Al", "N", "Ga", "N"], "positions_A": [[0.0, 1.837, 1.277], [0.0, 1.837, 3.193], [1.591, 0.919, 3.831], [1.591, 0.919, 0.639], [0.0, 1.837, 6.386], [0.0, 1.837, 8.302], [1.591, 0.919, 8.94], [1.591, 0.919, 5.747], [-1.591, 4.593, 1.277], [-1.591, 4.593, 3.193], [0.0, 3.674, 3.831], [0.0, 3.674, 0.639], [-1.591, 4.593, 6.386], [-1.591, 4.593, 8.302], [0.0, 3.674, 8.94], [0.0, 3.674, 5.747], [3.182, 1.837, 1.277], [3.182, 1.837, 3.193], [4.773, 0.919, 3.831], [4.773, 0.919, 0.639], [3.182, 1.837, 6.386], [3.182, 1.837, 8.302], [4.773, 0.919, 8.94], [4.773, 0.919, 5.747], [1.591, 4.593, 1.277], [1.591, 4.593, 3.193], [3.182, 3.674, 3.831], [3.182, 3.674, 0.639], [1.591, 4.593, 6.386], [1.591, 4.593, 8.302], [3.182, 3.674, 8.94], [3.182, 3.674, 5.747]]}, "structure_after_relaxing": {"cell_A": [[6.364, 0.0, 0.0], [-3.182, 5.511, 0.0], [0.0, 0.0, 10.238]], "symbols": ["Al", "N", "Ga", "N", "Ga", "N", "Ga", "N", "Ga", "N", "Al", "N", "Ga", "N", "Ga", "N", "Ga", "N", "Ga", "N", "Al", "N", "Ga", "N", "Ga", "N", "Ga", "N", "Al", "N", "Ga", "N"], "positions_A": [[-0.002, 1.839, 1.278], [-0.004, 1.877, 3.183], [1.586, 0.923, 3.83], [1.555, 0.938, 0.673], [0.0, 1.843, 6.38], [-0.0, 1.839, 8.323], [1.593, 0.923, 8.95], [1.625, 0.94, 5.781], [-1.59, 4.59, 1.278], [-1.56, 4.571, 3.239], [0.001, 3.669, 3.828], [0.002, 3.634, 0.667], [-1.582, 4.59, 6.378], [-1.586, 4.593, 8.329], [0.007, 3.675, 8.951], [0.037, 3.692, 5.725], [3.183, 1.837, 1.269], [3.184, 1.839, 3.212], [4.776, 0.92, 3.839], [4.809, 0.936, 0.664], [3.184, 1.836, 6.385], [3.182, 1.833, 8.281], [4.771, 0.915, 8.94], [4.74, 0.9, 5.8], [1.589, 4.593, 1.28], [1.558, 4.574, 3.233], [3.179, 3.674, 3.85], [3.179, 3.676, 0.641], [1.586, 4.591, 6.372], [1.585, 4.593, 8.271], [3.175, 3.673, 8.927], [3.148, 3.654, 5.81]]}}, "second_layer": {"material": "Al0.5625Ga0.4375N", "cell": "one special quasirandom structure of 32 atoms", "unstrained_a_by_Vegards_law_A": 3.137, "mean_strain_in_plane_percent": 1.43, "strain_along_growth_axis_percent": -0.57, "mean_tensile_stress_in_plane_GPa": 6.7, "mean_bond_lengths_A": {"Al–N": 1.907, "Ga–N": 1.958}, "band_gap_eV": {"HSE06": 4.216, "HSE06 with spin–orbit coupling": 4.217}, "HSE06_valleys_above_conduction_edge_eV": {"Γ": [0.0], "U": [1.55, 1.55, 1.56], "K": [2.13], "M": [2.16, 2.17, 2.17]}, "r2SCAN_splitting_of_top_two_valence_bands_by_strain_and_the_cells_low_symmetry_eV": 0.149, "structure_before_relaxing": {"cell_A": [[6.364, 0.0, 0.0], [-3.182, 5.511, 0.0], [0.0, 0.0, 10.038]], "symbols": ["Al", "N", "Al", "N", "Ga", "N", "Al", "N", "Ga", "N", "Al", "N", "Al", "N", "Ga", "N", "Al", "N", "Ga", "N", "Al", "N", "Ga", "N", "Ga", "N", "Al", "N", "Al", "N", "Ga", "N"], "positions_A": [[0.0, 1.837, 1.255], [0.0, 1.837, 3.137], [1.591, 0.919, 3.764], [1.591, 0.919, 0.627], [0.0, 1.837, 6.274], [0.0, 1.837, 8.156], [1.591, 0.919, 8.783], [1.591, 0.919, 5.646], [-1.591, 4.593, 1.255], [-1.591, 4.593, 3.137], [0.0, 3.674, 3.764], [0.0, 3.674, 0.627], [-1.591, 4.593, 6.274], [-1.591, 4.593, 8.156], [0.0, 3.674, 8.783], [0.0, 3.674, 5.646], [3.182, 1.837, 1.255], [3.182, 1.837, 3.137], [4.773, 0.919, 3.764], [4.773, 0.919, 0.627], [3.182, 1.837, 6.274], [3.182, 1.837, 8.156], [4.773, 0.919, 8.783], [4.773, 0.919, 5.646], [1.591, 4.593, 1.255], [1.591, 4.593, 3.137], [3.182, 3.674, 3.764], [3.182, 3.674, 0.627], [1.591, 4.593, 6.274], [1.591, 4.593, 8.156], [3.182, 3.674, 8.783], [3.182, 3.674, 5.646]]}, "structure_after_relaxing": {"cell_A": [[6.364, 0.0, 0.0], [-3.182, 5.511, 0.0], [0.0, 0.0, 10.066]], "symbols": ["Al", "N", "Al", "N", "Ga", "N", "Al", "N", "Ga", "N", "Al", "N", "Al", "N", "Ga", "N", "Al", "N", "Ga", "N", "Al", "N", "Ga", "N", "Ga", "N", "Al", "N", "Al", "N", "Ga", "N"], "positions_A": [[0.008, 1.834, 1.248], [0.039, 1.856, 3.154], [1.594, 0.922, 3.758], [1.594, 0.955, 0.634], [0.009, 1.836, 6.264], [0.036, 1.815, 8.214], [1.596, 0.917, 8.791], [1.628, 0.901, 5.65], [-1.592, 4.598, 1.264], [-1.593, 4.593, 3.229], [-0.002, 3.669, 3.766], [-0.003, 3.639, 0.668], [-1.591, 4.597, 6.245], [-1.592, 4.638, 8.152], [-0.004, 3.68, 8.779], [-0.002, 3.709, 5.663], [3.175, 1.836, 1.251], [3.143, 1.86, 3.15], [4.77, 0.926, 3.756], [4.771, 0.957, 0.694], [3.175, 1.838, 6.261], [3.143, 1.815, 8.158], [4.765, 0.919, 8.789], [4.739, 0.904, 5.709], [1.593, 4.589, 1.264], [1.594, 4.55, 3.217], [3.184, 3.667, 3.775], [3.185, 3.636, 0.659], [1.592, 4.587, 6.244], [1.59, 4.594, 8.14], [3.184, 3.674, 8.77], [3.185, 3.669, 5.682]]}}, "superlattice_before_relaxing": {"cell_A": [[6.364, 0.0, 0.0], [-3.182, 5.511, 0.0], [0.0, 0.0, 30.456]], "symbols": ["Al", "N", "Ga", "N", "Ga", "N", "Ga", "N", "Ga", "N", "Al", "N", "Ga", "N", "Ga", "N", "Ga", "N", "Ga", "N", "Al", "N", "Ga", "N", "Ga", "N", "Ga", "N", "Al", "N", "Ga", "N", "Al", "N", "Ga", "N", "Ga", "N", "Al", "N", "Ga", "N", "Ga", "N", "Ga", "N", "Ga", "N", "Al", "N", "Al", "N", "Ga", "N", "Al", "N", "Ga", "N", "Al", "N", "Al", "N", "Ga", "N", "Al", "N", "Ga", "N", "Al", "N", "Ga", "N", "Ga", "N", "Al", "N", "Al", "N", "Ga", "N", "Al", "N", "Al", "N", "Ga", "N", "Al", "N", "Al", "N", "Ga", "N", "Ga", "N", "Al", "N"], "positions_A": [[-0.002, 1.839, 1.278], [-0.004, 1.877, 3.183], [1.586, 0.923, 3.83], [1.555, 0.938, 0.673], [0.0, 1.843, 6.38], [-0.0, 1.839, 8.323], [1.593, 0.923, 8.95], [1.625, 0.94, 5.781], [-1.59, 4.59, 1.278], [-1.56, 4.571, 3.239], [0.001, 3.669, 3.828], [0.002, 3.634, 0.667], [-1.582, 4.59, 6.378], [-1.586, 4.593, 8.329], [0.007, 3.675, 8.951], [0.037, 3.692, 5.725], [3.183, 1.837, 1.269], [3.184, 1.839, 3.212], [4.776, 0.92, 3.839], [4.809, 0.936, 0.664], [3.184, 1.836, 6.385], [3.182, 1.833, 8.281], [4.771, 0.915, 8.94], [4.74, 0.9, 5.8], [1.589, 4.593, 1.28], [1.558, 4.574, 3.233], [3.179, 3.674, 3.85], [3.179, 3.676, 0.641], [1.586, 4.591, 6.372], [1.585, 4.593, 8.271], [3.175, 3.673, 8.927], [3.148, 3.654, 5.81], [-0.002, 1.839, 11.515], [-0.004, 1.877, 13.421], [1.586, 0.923, 14.068], [1.555, 0.938, 10.91], [-1.59, 4.59, 11.516], [-1.56, 4.571, 13.477], [0.001, 3.669, 14.066], [0.002, 3.634, 10.905], [3.183, 1.837, 11.507], [3.184, 1.839, 13.45], [4.776, 0.92, 14.077], [4.809, 0.936, 10.902], [1.589, 4.593, 11.518], [1.558, 4.574, 13.471], [3.179, 3.674, 14.088], [3.179, 3.676, 10.879], [0.008, 1.834, 16.604], [0.039, 1.856, 18.511], [1.594, 0.922, 19.114], [1.594, 0.955, 15.991], [0.009, 1.836, 21.621], [0.036, 1.815, 23.571], [1.596, 0.917, 24.148], [1.628, 0.901, 21.007], [-1.592, 4.598, 16.621], [-1.593, 4.593, 18.585], [-0.002, 3.669, 19.123], [-0.003, 3.639, 16.024], [-1.591, 4.597, 21.602], [-1.592, 4.638, 23.508], [-0.004, 3.68, 24.136], [-0.002, 3.709, 21.02], [3.175, 1.836, 16.608], [3.143, 1.86, 18.507], [4.77, 0.926, 19.113], [4.771, 0.957, 16.051], [3.175, 1.838, 21.618], [3.143, 1.815, 23.515], [4.765, 0.919, 24.146], [4.739, 0.904, 21.066], [1.593, 4.589, 16.621], [1.594, 4.55, 18.574], [3.184, 3.667, 19.132], [3.185, 3.636, 16.015], [1.592, 4.587, 21.601], [1.59, 4.594, 23.496], [3.184, 3.674, 24.126], [3.185, 3.669, 21.039], [0.008, 1.834, 26.671], [0.039, 1.856, 28.578], [1.594, 0.922, 29.181], [1.594, 0.955, 26.058], [-1.592, 4.598, 26.687], [-1.593, 4.593, 28.652], [-0.002, 3.669, 29.189], [-0.003, 3.639, 26.091], [3.175, 1.836, 26.674], [3.143, 1.86, 28.574], [4.77, 0.926, 29.179], [4.771, 0.957, 26.118], [1.593, 4.589, 26.687], [1.594, 4.55, 28.641], [3.184, 3.667, 29.198], [3.185, 3.636, 26.082]]}, "superlattice_after_relaxing": {"cell_A": [[6.364, 0.0, 0.0], [-3.182, 5.511, 0.0], [0.0, 0.0, 30.456]], "symbols": ["Al", "N", "Ga", "N", "Ga", "N", "Ga", "N", "Ga", "N", "Al", "N", "Ga", "N", "Ga", "N", "Ga", "N", "Ga", "N", "Al", "N", "Ga", "N", "Ga", "N", "Ga", "N", "Al", "N", "Ga", "N", "Al", "N", "Ga", "N", "Ga", "N", "Al", "N", "Ga", "N", "Ga", "N", "Ga", "N", "Ga", "N", "Al", "N", "Al", "N", "Ga", "N", "Al", "N", "Ga", "N", "Al", "N", "Al", "N", "Ga", "N", "Al", "N", "Ga", "N", "Al", "N", "Ga", "N", "Ga", "N", "Al", "N", "Al", "N", "Ga", "N", "Al", "N", "Al", "N", "Ga", "N", "Al", "N", "Al", "N", "Ga", "N", "Ga", "N", "Al", "N"], "positions_A": [[0.004, 1.841, 1.276], [0.0, 1.878, 3.182], [1.586, 0.921, 3.826], [1.551, 0.939, 0.64], [-0.0, 1.843, 6.372], [0.0, 1.84, 8.321], [1.594, 0.923, 8.943], [1.626, 0.939, 5.781], [-1.589, 4.589, 1.263], [-1.558, 4.571, 3.23], [0.002, 3.669, 3.821], [-0.003, 3.626, 0.635], [-1.583, 4.589, 6.373], [-1.585, 4.593, 8.328], [0.008, 3.676, 8.947], [0.036, 3.692, 5.721], [3.176, 1.837, 1.265], [3.181, 1.838, 3.21], [4.776, 0.918, 3.828], [4.81, 0.939, 0.691], [3.185, 1.836, 6.379], [3.183, 1.835, 8.279], [4.772, 0.915, 8.934], [4.74, 0.899, 5.796], [1.587, 4.583, 1.267], [1.557, 4.571, 3.226], [3.179, 3.674, 3.842], [3.182, 3.672, 0.622], [1.586, 4.591, 6.365], [1.586, 4.593, 8.268], [3.175, 3.674, 8.924], [3.148, 3.654, 5.807], [-0.0, 1.84, 11.51], [-0.001, 1.878, 13.416], [1.583, 0.925, 14.074], [1.556, 0.94, 10.908], [-1.587, 4.594, 11.513], [-1.555, 4.576, 13.477], [-0.001, 3.665, 14.064], [0.004, 3.636, 10.906], [3.184, 1.835, 11.505], [3.184, 1.835, 13.454], [4.782, 0.926, 14.081], [4.81, 0.936, 10.901], [1.588, 4.596, 11.521], [1.556, 4.578, 13.484], [3.184, 3.674, 14.074], [3.179, 3.677, 10.884], [0.003, 1.842, 16.617], [0.035, 1.862, 18.518], [1.594, 0.922, 19.112], [1.588, 0.958, 16.04], [0.01, 1.835, 21.627], [0.035, 1.816, 23.574], [1.596, 0.918, 24.153], [1.628, 0.901, 21.004], [-1.585, 4.587, 16.618], [-1.59, 4.589, 18.583], [-0.002, 3.672, 19.135], [-0.002, 3.627, 15.964], [-1.592, 4.599, 21.609], [-1.594, 4.64, 23.512], [-0.005, 3.681, 24.143], [-0.002, 3.711, 21.027], [3.179, 1.837, 16.618], [3.146, 1.86, 18.512], [4.77, 0.924, 19.121], [4.776, 0.959, 16.051], [3.173, 1.838, 21.621], [3.141, 1.817, 23.516], [4.764, 0.921, 24.153], [4.738, 0.903, 21.071], [1.585, 4.583, 16.611], [1.589, 4.548, 18.568], [3.183, 3.668, 19.135], [3.184, 3.633, 16.023], [1.592, 4.588, 21.612], [1.59, 4.595, 23.503], [3.184, 3.673, 24.137], [3.183, 3.671, 21.04], [0.009, 1.834, 26.673], [0.041, 1.856, 28.57], [1.586, 0.925, 29.197], [1.595, 0.957, 26.058], [-1.591, 4.602, 26.695], [-1.59, 4.596, 28.659], [-0.001, 3.663, 29.197], [-0.004, 3.639, 26.093], [3.173, 1.834, 26.687], [3.143, 1.854, 28.587], [4.779, 0.927, 29.194], [4.769, 0.959, 26.12], [1.59, 4.592, 26.694], [1.589, 4.553, 28.644], [3.183, 3.669, 29.193], [3.185, 3.635, 26.092]]}, "run_times": ["r²SCAN+rVV10 relaxation of a strained layer in VASP, 2 runs (32 atoms): 1,131 to 1,285 s each on 16 vCPUs (AMD EPYC).", "r²SCAN and HSE06 levels of a strained layer in VASP, 2 runs (32 atoms): 1,163 to 2,444 s each on 16 vCPUs (AMD EPYC, Intel Xeon).", "r²SCAN levels of a strained layer, without and with spin–orbit coupling, in VASP, 2 runs (32 atoms): 733 to 875 s each on 16 vCPUs (AMD EPYC, Intel Xeon).", "r²SCAN relaxation of the superlattice in VASP, 2 runs (96 atoms): 1,063 to 1,152 s each on 60 vCPUs (Intel Xeon)."]}